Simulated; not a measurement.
{"formula": "BaCuZnSn2", "space_group": "I-4m2", "property": "Bader charges", "method": {"name": "r²SCAN, with Bader's analysis of the density", "program": "our DFT code", "known_error": "In our tests on over 100 crystals, our DFT code's and VASP's mean charges of an element differed by 0.01 e in the median, and by about 0.3 e at most, in perchlorates, where our DFT code's match a calculation with all the electrons."}, "notes": ["A Bader charge is not an oxidation state: in a salt it's usually smaller, and in an alloy it also counts how the atoms share the space.", "Our own script averages the atoms' charges, and gives any maximum of the density on a bond between two like atoms of a non-metal or metalloid to those atoms.", "Electrons between the atoms, as in an electride, count as an atom's unless the density has a maximum there.", "The values leave out spin–orbit coupling."], "structure": {"cell": {"a": 4.672, "c": 11.349}, "sites": [["Ba", "2a", 0, 0, 0], ["Cu", "2c", 0, 0.5, 0.25], ["Zn", "2d", 0, 0.5, 0.75], ["Sn", "4e", 0, 0, 0.3695]], "relaxed_in": "r²SCAN", "starting_structure": "a calculated one from the Alexandria database"}, "values": {"mean_charges_e": {"Ba": 1.24, "Cu": -0.26, "Zn": -0.02, "Sn": -0.48}, "mean_basin_volumes_Å3": {"Ba": 27.3, "Cu": 18.8, "Zn": 18.7, "Sn": 29.5}}, "ground_state": {"method": "r²SCAN", "program": "our DFT code", "energy_above_hull_meV_per_atom": 60, "magnetic_order": "none"}, "run_times": {"this_property": ["Our DFT code, r²SCAN single point with Bader charges (5 atoms, 864 k-points): 27 s on 4 vCPUs (AMD EPYC)."]}}